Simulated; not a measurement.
{"formula": "Ag2WO4", "space_group": "Pnnm", "property": "relaxed structure and ground state", "method": {"name": "B3LYP", "program": "dft", "in_general": "The crystal is relaxed with density functional theory in a plane-wave PAW code, using B3LYP, a hybrid functional that was fitted to molecules, with a fifth of exact exchange, with spin. DFT starts from a learned potential's guess (PET-MAD or PET-OMat) where that lies near the starting structure, and from the starting structure too where the guess goes far. A few collinear magnetic orders are tried wherever a moment survives, and the relaxation keeps the starting symmetry unless such an order lowers it. All this is at 0 K, for perfectly ordered crystals, without zero-point energy, spin–orbit coupling, a Hubbard U or long-range dispersion forces. Here r²SCAN relaxes each crystal first and searches its magnetic orders. B3LYP then relaxes it again on a coarser k-mesh, and its energy is corrected to the usual mesh by the change that r²SCAN shows between the two. In HSE06, where we tested it, that leaves an error of about 2 meV per atom in an insulator, and up to 20 in a metal. Where both functionals give a crystal no moments and a gap of over 0.15 eV, and r²SCAN shows that the coarser mesh displaces its structure, that is corrected in the same way."}, "structure": {"cell": {"a": 5.969, "b": 10.562, "c": 13.291}, "sites": [["Ag", "2a", 0, 0, 0], ["Ag", "2c", 0, 0.5, 0], ["Ag", "4e", 0, 0, 0.3076], ["Ag", "8h", 0.0091, 0.2534, 0.1641], ["W", "4f", 0, 0.5, 0.3629], ["W", "4g", 0.4975, 0.7375, 0], ["O", "4g", 0.2614, 0.3642, 0], ["O", "4g", 0.3429, 0.9126, 0], ["O", "8h", 0.1643, 0.177, 0.3964], ["O", "8h", 0.1794, 0.6429, 0.396], ["O", "8h", 0.1911, 0.4239, 0.2796]], "relaxed_in": "B3LYP", "starting_structure": "a calculated one from the Materials Project", "before_relaxation": {"space_group": "Pnn2", "cell": {"a": 5.95, "b": 11.164, "c": 12.305}, "sites": [["Ag", "2a", 0, 0, 0], ["Ag", "2a", 0, 0, 0.3267], ["Ag", "2a", 0, 0, 0.6621], ["Ag", "2b", 0, 0.5, 0.3111], ["Ag", "4c", 0.0132, 0.2458, 0.1433], ["Ag", "4c", 0.0204, 0.2378, 0.4981], ["W", "2b", 0, 0.5, 0.6748], ["W", "2b", 0, 0.5, 0.964], ["W", "4c", 0.0359, 0.2494, 0.8216], ["O", "4c", 0.1276, 0.8109, 0.9366], ["O", "4c", 0.1354, 0.8114, 0.7086], ["O", "4c", 0.1497, 0.5872, 0.8205], ["O", "4c", 0.1858, 0.5795, 0.5821], ["O", "4c", 0.1921, 0.5751, 0.0567], ["O", "4c", 0.1985, 0.3666, 0.709], ["O", "4c", 0.2005, 0.3657, 0.9319], ["O", "4c", 0.2111, 0.6539, 0.3179]]}}, "values": {"volume_Å3_per_atom": 14.96, "density_g_per_cm3": 7.35, "formation_energy_eV_per_atom": -1.441, "band_gap_eV": 3.58, "least_direct_gap_eV": 3.58, "magnetic_order": "none"}, "notes_on_the_results": {"notes": ["Relaxed Ag₂WO₄: space group Pnnm, 56 atoms in the primitive cell, 14.96 Å³ per atom, 7.35 g/cm³", "The crystal began in space group Pnn2 with 56 atoms in the primitive cell, and ended within 0.03 Å of this higher symmetry.", "Neighbours: Ag1 has 6 O (2 at 2.25 and 4 at 2.80 Å, the nearest two 180° apart). Ag2 has 2 O at 2.12 Å (180° apart) [4 more O at 3.07 Å]. Ag3 has 4 O (2 at 2.32 and 2 at 2.42 Å) [AgO₄ tetrahedron, angles 101 to 122°]. Ag4 has 5 O at 2.33 to 2.90 Å [1 more O at 3.32 Å]. W1 has 6 O (2 at 1.78, 2 at 1.90 and 2 at 2.25 Å) [WO₆ octahedron, uneven bonds, angles 72 to 103°]. W2 has 6 O (3 at 1.80, 1 at 2.07 and 2 at 2.16 Å) [WO₆ octahedron, uneven bonds, angles 73 to 103°]. O1 and O5 have 1 W at 1.78 to 1.80 Å and 3 Ag (1 at 2.12 to 2.32 and 2 at 2.60 to 2.90 Å). O2 has 3 W (1 at 2.07 and 2 at 2.25 Å) and 1 Ag at 2.25 Å. O3 has 1 W at 1.80 Å and 2 Ag at 2.33 and 2.42 Å. O4 has 2 W at 1.90 and 2.16 Å and 2 Ag at 2.34 and 2.80 Å. The shortest Ag–Ag distance is 3.29 Å, W–W 3.32 Å and Ag–W 3.50 Å.", "DFT ends in this structure both from the starting structure and from a learned potential's guess. Those two relaxations were in r²SCAN, from whose result B3LYP went on.", "Formation energy: −1.441 eV per atom, from fcc Ag (space group Fm-3m), bcc W (space group Im-3m) and O₂ molecules.", "Magnetism: no moments.", "r²SCAN had relaxed the crystal to 13.54 Å³ per atom.", "The first relaxation, in r²SCAN, raised the starting structure's symmetry, so B3LYP began with the higher symmetry.", "Band gap (B3LYP): 3.58 eV, direct, at Γ. On this structure r²SCAN's gap is 2.10 eV, and direct."]}, "run_times": {"this_calculation": ["The learned potential PET-MAD, first guess at the structure, which DFT may not use (56 atoms): 23 s on 4 vCPUs (Intel Xeon).", "r²SCAN single point, 3 runs (56 atoms): from 23 s to 34 s (both of those: 12 k-points, spin-polarised) on 16 vCPUs (AMD EPYC), summing to 87 s.", "r²SCAN single point (56 atoms, 8 k-points): 43 s on 4 vCPUs (Intel Xeon).", "r²SCAN relaxation, 4 runs (56 atoms): from 31 s (8 k-points, 2 steps) to 92 s (12 k-points, 9 steps) on 16 vCPUs, summing to 3.7 min.", "B3LYP relaxation, 2 runs (56 atoms): 3.2 min (8 k-points, 2 steps) and 5.4 min (12 k-points, 9 steps) on 32 vCPUs.", "r²SCAN single point with band energies, 2 runs (56 atoms, 12 k-points): 11 s (bands at 4 k-points) and 40 s (bands at 36 k-points) on 16 vCPUs (AMD EPYC).", "B3LYP single point (56 atoms, 8 k-points): 37 s on 32 vCPUs (AMD EPYC).", "Together these used 6.6 vCPU-hours."]}}